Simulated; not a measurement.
{"formula": "C6H12O2", "space_group": "P-1", "property": "spin–orbit splittings at the band edges", "method": {"name": "r²SCAN with spin–orbit coupling", "program": "dft", "known_error": "In our tests on 11 semiconductors with no atom heavier than tellurium, r²SCAN's split-off energies were typically 5% under the measured ones (in Carrier and Wei, arXiv:cond-mat/0403409), while its gaps are usually too narrow, and its spin splittings have had only one test against measurement (Sakano et al., arXiv:1205.3005)."}, "notes": ["The bands, and so the gap, were made self-consistent with spin–orbit coupling, with no atom moved.", "The crystal has an inversion, which with time reversal keeps every level twofold, so no band's spins are split.", "Coordinates of k are in the reciprocal axes of the conventional cell.", "The remaining notes are on the crystal's structure and ground state.", "In a crystal of molecules, the gap in r²SCAN+rVV10 was typically 35 to 45% narrower than by G₀W₀ in our tests."], "structure": {"cell": {"a": 4.697, "b": 7.407, "c": 9.674, "alpha": 100.47, "beta": 95.2, "gamma": 98.62}, "sites": [["C", "2i", 0.0385, 0.3184, 0.1473], ["C", "2i", 0.0726, 0.5388, 0.7459], ["C", "2i", 0.1604, 0.5754, 0.3672], ["C", "2i", 0.2009, 0.7831, 0.9696], ["C", "2i", 0.2587, 0.064, 0.6949], ["C", "2i", 0.4275, 0.1916, 0.617], ["H", "2i", 0.0715, 0.6615, 0.451], ["H", "2i", 0.1267, 0.8893, 0.0451], ["H", "2i", 0.0375, 0.0189, 0.6427], ["H", "2i", 0.1287, 0.2196, 0.2031], ["H", "2i", 0.1777, 0.4454, 0.8015], ["H", "2i", 0.2404, 0.61, 0.6933], ["H", "2i", 0.2183, 0.3886, 0.1014], ["H", "2i", 0.2626, 0.1288, 0.8057], ["H", "2i", 0.2816, 0.686, 0.0297], ["H", "2i", 0.2912, 0.487, 0.4146], ["H", "2i", 0.3842, 0.8516, 0.9255], ["H", "2i", 0.3632, 0.9411, 0.6905], ["O", "2i", 0.3467, 0.6984, 0.2997], ["O", "2i", 0.3732, 0.1954, 0.4923]], "relaxed_in": "r²SCAN+rVV10", "starting_structure": "a measured one from the Crystallography Open Database"}, "values": {"r²SCAN_gap_without_the_coupling_eV": 5.76, "r²SCAN_gap_with_the_coupling_eV": 5.76, "valence_top_at": "near k = (0.27, 0.31, −0.02)", "conduction_bottom_at": "near k = (0.17, −0.21, 0)", "valence_spin_splitting_meV": 0, "valence_spin_splitting_coefficient_α_eV_Å": 0, "conduction_spin_splitting_meV": 0, "conduction_spin_splitting_coefficient_α_eV_Å": 0}, "ground_state": {"method": "r²SCAN+rVV10", "program": "dft", "energy_above_hull_meV_per_atom": 97, "magnetic_order": "none"}, "notes_on_the_results": {"notes": ["Without the coupling, neither edge is a threefold level that lies clear of the other bands, so no split-off energy is given.", "The remaining notes are on the crystal's structure and ground state.", "Its volume ends 8% smaller than in the measured structure from which it began. The calculation leaves out thermal and zero-point expansion.", "Another structure of this formula, a measured one (COD 4502413) in space group P2_1/c, made of separate C₆H₁₂O₂ molecules whose atoms are bonded differently, lies 6 meV per atom below the crystal."]}, "run_times": {"this_property": ["r²SCAN single point, 2 runs (40 atoms): 5 s (30 k-points) and 6 s (140 k-points) on 16 vCPUs (AMD EPYC).", "r²SCAN single point with band energies, 2 runs (40 atoms, 30 k-points): 8 s (bands at 138 k-points) and 8 s (bands at 52 k-points) on 16 vCPUs (AMD EPYC).", "r²SCAN+SOC single point with band energies (40 atoms, 30 k-points, with a search for the band edges over many further k-points): 15 s on 16 vCPUs (AMD EPYC).", "Together these used 11 vCPU-minutes."]}}